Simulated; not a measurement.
{"formula": "Hf2TaZn6", "space_group": "P6/mmm", "property": "relaxed structure and formation energy", "method": {"name": "r²SCAN", "program": "dft", "known_error": "On alloys and other crystals with few anions or none in our tests, it missed measured formation enthalpies by 0.05 eV per atom and volumes by 1.5% on average. Its competing phases and elements may have used any of our builds. Put on one zero, their energies agreed within 0.13 meV per atom in nine of ten, but about one magnetic run in fifty ended in another state."}, "notes": ["A learned potential took the relaxation's first steps, and DFT finished it. No distortion of lower symmetry was looked for, except any that an order of spins or orbitals brings, so the crystal may be unstable against one.", "The values with spin–orbit coupling rest on a further run, with no atom moved. All the others leave it out.", "The hull is built from a list of measured and predicted phases of these elements, in the same method. Most of those were relaxed by a learned potential and then loosely by DFT, which in a few left the potential's cell as it was.", "In our tests the cohesive energies of 22 transition metals missed by 0.4 eV per atom on average, and a compound carries its elements' errors in proportion.", "The states at the Fermi level are averaged over about 0.1 eV.", "The formation energy is relative to hcp Hf, bcc Ta and hcp Zn.", "Our list of phases has no other structure of this formula, so none was compared."], "structure": {"cell": {"a": 7.363, "c": 3.057}, "sites": [["Hf", "2c", "1/3", "2/3", 0], ["Ta", "1a", 0, 0, 0], ["Zn", "6k", 0.3306, 0, 0.5]], "relaxed_in": "r²SCAN", "before_relaxation": {"source": "a calculated one from the Alexandria database", "space_group": "P6/mmm", "cell": {"a": 7.461, "c": 3.062}, "sites": [["Hf", "2c", "1/3", "2/3", 0], ["Ta", "1a", 0, 0, 0], ["Zn", "6k", 0.3307, 0, 0.5]]}}, "values": {"formation_energy_eV_per_atom": -0.179, "energy_above_hull_meV_per_atom": 66, "cohesive_energy_eV_per_atom": 3.46, "band_gap_eV": 0.0, "states_at_fermi_level_per_eV_per_atom": 0.56, "unenhanced_sommerfeld_coefficient_mJ_per_K2_per_mol_of_atoms": 1.32, "density_g_per_cm3": 10.76, "volume_Å3_per_atom": 15.95, "magnetic_order": "none", "formation_energy_with_spin_orbit_eV_per_atom": -0.179, "band_gap_with_spin_orbit_eV": 0.0, "states_at_fermi_level_with_spin_orbit_per_eV_per_atom": 0.55, "dimensions_of_bonding": 3, "is_polar": false, "nearest_neighbours_Å": {"Zn–Zn": 2.43, "Ta–Zn": 2.87, "Hf–Zn": 2.9}, "neighbours": {"Hf": "12 Zn at 2.90 Å and 2 Hf at 3.06 Å", "Ta": "12 Zn at 2.87 Å and 2 Ta at 3.06 Å", "Zn": "5 Zn (2 at 2.43, 1 at 2.49 and 2 at 3.06 Å), 2 Ta at 2.87 Å and 4 Hf at 2.90 Å"}, "lowest_mixture_of_other_formulas": [{"formula": "HfZn2", "space_group": "Fd-3m", "share_of_atoms": 0.667, "formation_energy_eV_per_atom": -0.288, "structure_is_from": "the Materials Project"}, {"formula": "TaZn2", "space_group": "P6_3/mmc", "share_of_atoms": 0.333, "formation_energy_eV_per_atom": -0.16, "structure_is_from": "the Materials Project"}], "energy_above_that_mixture_meV_per_atom": 66}, "notes_on_the_results": {"notes": ["No lower state came from starting with parallel or opposed spins."]}, "run_times": {"relaxation_and_ground_state": ["The learned potential PET-MAD, first guess at the structure, which DFT may not use (9 atoms): 19 s on 4 vCPUs (AMD EPYC).", "r²SCAN single point, 10 runs: from 12 s (9 atoms, 300 k-points, light settings) to 40 s (18 atoms, 150 k-points, spin-polarised, light settings) on 4 vCPUs (Intel Xeon), summing to 3.6 min.", "r²SCAN single point (18 atoms, 216 k-points, spin-polarised, light settings): 50 s on 16 vCPUs (Intel Xeon).", "r²SCAN relaxation (9 atoms, 300 k-points, 5 steps): 23 s on 4 vCPUs (Intel Xeon).", "r²SCAN relaxation (9 atoms, 784 k-points, 4 steps): 29 s on 16 vCPUs (Intel Xeon).", "r²SCAN single point with band energies (9 atoms, 351 k-points, bands at 152 k-points): 30 s on 4 vCPUs (Intel Xeon).", "r²SCAN single point with density of states (9 atoms, 160 k-points, 1,280-point k-mesh for the density of states): 21 s on 4 vCPUs (Intel Xeon).", "r²SCAN+SOC single point with density of states (9 atoms, 160 k-points, 1,280-point k-mesh for the density of states): 21 s on 16 vCPUs (Intel Xeon).", "Together these used 47 vCPU-minutes."]}}